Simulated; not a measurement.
{"formula": "K5Nb(CN)8", "space_group": "I-4", "property": "band gap", "method": {"name": "HSE06, without phonons or spin–orbit coupling, but for the values that name the coupling", "program": "dft", "known_error": "In our tests on 150 semiconductors to which it gave 1 to 4 eV, HSE06 missed the measured gap by 0.3 eV on average, and was up to about 1 eV too narrow in ionic ones."}, "notes": ["Coordinates of k are in the reciprocal axes of the conventional cell."], "values": {"band_gap_eV": 2.67, "gap_type": "indirect", "valence_top_at": "zone-boundary point k = (0.5, 0.5, 0.5)", "conduction_bottom_at": "zone-boundary point k = (1, 0, 0)", "least_direct_gap_eV": 2.72, "least_direct_gap_at": "zone-boundary point k = (1, 0, 0)", "band_gap_with_spin_orbit_eV": 2.67}, "structure": {"cell": {"a": 9.197, "c": 9.091}, "sites": [["K", "2a", 0, 0, 0], ["K", "8g", 0.1283, 0.2313, 0.6447], ["Nb", "2c", 0, 0.5, 0.25], ["C", "8g", 0.0341, 0.364, 0.0465], ["C", "8g", 0.0651, 0.274, 0.3077], ["N", "8g", 0.0471, 0.2963, 0.9387], ["N", "8g", 0.1006, 0.1536, 0.3303]], "relaxed_in": "r²SCAN", "starting_structure": "a measured one from the Crystallography Open Database"}, "ground_state": {"method": "r²SCAN", "program": "dft", "energy_above_hull_meV_per_atom": 141, "band_gap_eV": 1.95, "magnetic_order": "none"}, "notes_on_the_results": {"notes": ["Spin–orbit coupling doesn't change the gap in r²SCAN on this structure, and so is taken not to change HSE06's."]}, "run_times": {"this_property": ["HSE06 single point with band energies (22 atoms, 3×3×3 k-mesh, bands at 4 k-points): 40 s on 16 vCPUs (AMD EPYC).", "r²SCAN+SOC single point with band energies (22 atoms, 3×3×3 k-mesh, with a search for the band edges over many further k-points): 47 s on 16 vCPUs (AMD EPYC).", "Together these used 23 vCPU-minutes.", "Of these, the runs added for a study of the band edges with spin–orbit coupling (methods run: r²SCAN+SOC) used 13 vCPU-minutes.", "A calculation may also rest on runs that weren't added for it."]}}